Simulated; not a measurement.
{"title": "A matched pair for the selective deposition of HfO₂: HfCl₄, with BuCHCH₂ as the inhibitor, on Cu(111) and on SiO₂", "precursor": "HfCl₄ [hafnium tetrachloride]", "inhibitor": "BuCHCH₂ [1-hexene]", "series": ["Selective deposition: HfCl₄ [hafnium tetrachloride], after each inhibitor, on two surfaces. The first is bare Cu(111), and the second is amorphous SiO₂ with 4.1 OH per nm²"], "method": "Plane-wave PAW DFT, on periodic slabs. Learned potentials quenched any glass and proposed the poses and paths, and r²SCAN+rVV10 refined the lowest, so it gives the structures, bond lengths and charges. The other functionals' energies are single points on those structures, with hybrids only where the slab has a gap. A lower pose or path may exist, and only a few sorts of first reaction were searched. On a layer those were up to three sorts at what is left of the surface, and one attack on the inhibitor.", "known_errors": "Such calculations failed our test of whether they predict a measured selectivity. A kinetic rule, which we fixed beforehand, turned their energies into a call of growth on one surface, on the other, or with no selectivity. It was right for 22 of 50 published cases (44%), where always saying “no selectivity” is right for 25. Of the 25 selective cases it got 6 and had 3 backwards, and it called 9 of the other 25 selective. Where all the functionals agreed it was right for 19 of 38. On 24 further cases it got 11, as does that same guess. This tests the slabs, the energies and that rule together, and says nothing of any one energy's accuracy. The simpler comparisons of rates that are given here weren't tested themselves, and neither they nor the methods' agreement should be read as a forecast of whether or where a film grows. Each surface is one small, ideal patch, which is taken to stay as it is. A rate is that of the most reactive site that was found, however scarce, so a face with few such sites can seem as reactive as one with many. Steps, grain boundaries, dirt, later reactions, the precursor's decomposition in the gas and the growth of nuclei are left out, so a ratio of first steps' rates isn't a film's selectivity. This method's transition states missed our check against measurements: r²SCAN+rVV10 put 18 of 19, mostly of small molecules on silicon and metals, lower against the gas than experiments do, and was off by 0.38 eV on average (76% of their mean size, or 3.7 decades in a rate at 250 °C), and rev-vdW-DF2 by 0.30 eV (59%). A second check judged r²SCAN+rVV10's mean errors by pass marks that we fixed beforehand. Its measurements are mostly of small molecules, and its desorptions mostly of weakly bound ones, near 200 K. The 55 free-energy barriers to desorption from metals were 22% off, mostly too high, which passes, but is no better than guessing one value for all (rev-vdW-DF2 was 30% off, mostly too low, and misses). Without Au and Ag r²SCAN+rVV10's error is 32%, which would miss. The 31 on bare oxides and graphite were 18% off, which passes (rev-vdW-DF2 was 29% off, and misses). The 20 prefactors of desorption were 1.5 decades off, mostly too high, which only just passes, but is no better than guessing one value for all. The 16 free-energy barriers to a first reaction on metals were 26% off, mostly too low, which misses (rev-vdW-DF2 was 26% off, mostly too low, and misses). The 14 free-energy barriers to a layer's decomposition on metals were 51% off, mostly too high, which misses, and is no better than guessing one value for all (rev-vdW-DF2 was 50% off, and misses). The worst was four times too high, in a perfect layer that left its fragments no free site, and 3 more layers gave no value. The 10 chances that a precursor reacts at a collision were 4.2 decades off, too high in 8, which misses, and is no better than guessing one value for all (rev-vdW-DF2 was 4.0 decades off, too high in 8, and misses). About half of those references are our estimates from the dose that saturates a face, whereas the calculation is for its best site. The 12 chances that H₂ or CH₄ reacts at a collision with a metal were 1.6 decades off, too high in 12, which passes (rev-vdW-DF2 was 1.0 decades off, too high in 10, and passes). The 43 full layers' densities were 27% off, which misses. On metals the outcome was right for 42 of 43 molecules that react on heating, and 18 of 27 that leave whole, which misses. Another 5 of its slowest cases hadn't ended. No rate was checked for a precursor of Mo, Ru or Hf, on a native oxide, or for any precursor on a layer. The SiO₂ slab isn't in its lowest form. The values here count from the slab as it was prepared, unless they say otherwise.", "definitions": "Energies are electronic ones, in eV, with no zero-point term. A binding energy, a top and a reaction energy count from the surface and the molecule apart, and are negative where they lie lower. A reaction's top is its highest saddle, or what stands in for one, and its products may lie higher still. Its barrier is that top above the whole molecule's bound state, as it's given. No barrier was searched between that state and the gas or a path's start, so the desorption barrier is taken as the binding's size. A reaction's values are those of the site where its path was followed, and its product may lie lower at another. A table of the fastest reaction's rates takes each method's own fastest at each temperature. But on a layer each reaction's way in from the gas was followed too, and gives the top where it's the harder step. A star marks what is bound to the surface, and ·H a molecule or ligand that has taken up a hydrogen.", "rates": {"about": "Rates are by transition-state theory, from each named method's energies on r²SCAN+rVV10's structures, with a value for each temperature. The spread is the range of the methods' logarithms. rev-vdW-DF2 and optB88-vdW are close kin, so their agreement shows little. Gases are ideal, with their translation, rigid rotation, symmetry number and spin. Calculated vibrations are r²SCAN+rVV10's harmonic ones, of the whole molecule and of the surface's light atoms that it engages. A small imaginary one counts as real, and any under 50 cm⁻¹ is raised to that. Vibrations from the clean face are r²SCAN+rVV10's harmonic ones for the same sort of state without the inhibitor, so they leave out any entropy that crowding takes. Estimated vibrations come from a rule of ours, which turns a gas's rigid motions into soft vibrations and is fitted to calculated ones, so their prefactors are only typical ones. On 919 calculated states, most of them outside that fit, it misses the free energy's thermal part by 12% on average (about 13-fold in a rate at 280 °C), and by far more with bulky ligands, so it's shifted to match a like calculated state where there is one. Every site is taken to cover 0.2 nm², to match the calculated one, to ignore its neighbours and to trap each molecule that strikes it while it's empty. Desorption follows from that by detailed balance. “At once” marks a constant over kT/h, about 10¹³ s⁻¹, where this theory fails and no spread is given. A reaction's rate is how fast an unreacted site is converted for good, if that were its only reaction. A product can fall back until its by-product leaves, or until a further step uses it up, which is assumed to take a second. Only the time that a site spends unreacted is counted, so a rate can exceed that step's. An H atom that splits off an arriving molecule on a metal is assumed not to return. The rate includes the wait for a molecule, so it can't exceed the collisions, and methods that all reach that limit may still differ on the barrier. Tunnelling, other conformers and a weakly bound molecule's free gliding are left out, so the spread isn't the whole error. These are single steps on an ideal face, and not rates of growth.", "celsius": [150, 250, 350], "pressures_Pa": {"precursor": 10, "inhibitor": 100}}, "surfaces": {"Cu(111)": {"is": "bare Cu(111)", "work_function_eV": {"r²SCAN+rVV10": 4.93}}, "SiO₂": {"is": "amorphous SiO₂ with 4.1 OH per nm²", "note": "This is one patch of 1.5 nm² of one glass, whose sites differ from each other and from other patches'. It has strained small rings, and hollows about 5 Å deep.", "slab's_band_edges_from_the_vacuum_eV": {"r²SCAN+rVV10": {"highest_filled": -8.15, "lowest_empty": -1.93}, "HSE06-D3(BJ)": {"highest_filled": -9.09, "lowest_empty": -1.75}}}}, "precursor_on_the_clean_surfaces": {"Cu(111)": {"cell": "0.88 nm², 64 atoms before the gas, 4×4 k-points and 510 eV", "whole_molecule": {"held_by": "4 bonds between its Hf and the face's Cu and 3 bonds between its Cl and the face's Cu", "shortest_distances_Å": {"its Hf to the face's Cu": 2.51, "its Cl to the face's Cu": 2.43}, "its_most_stretched_bond": "Hf–Cl, by 8%", "bader_charge_of_the_bound_molecule_e": -0.3, "binding_energy_eV": {"r²SCAN+rVV10": -1.24, "rev-vdW-DF2": -0.72, "optB88-vdW": -0.78, "spread": "0.52 eV (42%)"}, "vibrations": "calculated", "desorption": {"log10_prefactor_per_second_at_250_C": 16.5, "log10_rate_constant_per_second": {"r²SCAN+rVV10": [3.0, 5.6, 7.4], "rev-vdW-DF2": [9.2, 10.6, 11.6], "optB88-vdW": [8.5, 10.1, 11.1], "spread": [6.2, 5.0, 4.2]}}}, "fastest_reaction_by_r²SCAN+rVV10_at_250_C": {"equation": "HfCl₄ → HfCl₃* + Cl*", "doubts": ["Some of these results are doubtful; see the notes after them."], "sort": "scission of its Hf–Cl bond", "lengths_at_its_top_Å": {"Hf–Cl, parting": 2.95}, "bader_charge_of_the_gas's_atoms_at_its_end_e": -0.21, "barrier_eV": {"r²SCAN+rVV10": 0.13, "rev-vdW-DF2": 0.08, "optB88-vdW": 0.08, "spread": "0.05 eV (38%)"}, "top_eV": {"r²SCAN+rVV10": -1.11, "rev-vdW-DF2": -0.64, "optB88-vdW": -0.7, "spread": "0.47 eV (42%)"}, "reaction_energy_eV": {"r²SCAN+rVV10": -1.19, "rev-vdW-DF2": -0.71, "optB88-vdW": -0.77, "spread": "0.48 eV (40%)"}, "vibrations": "calculated", "log10_prefactor_per_second_at_250_C": 12.8, "notes_on_the_results": {"doubts": ["By r²SCAN+rVV10 at 250 °C its product mostly falls back, so its rate rests on the assumed further step, and would be higher if that is quicker, as when its parts move apart on the metal or one of them desorbs."]}}, "log10_rate_of_the_fastest_reaction_per_site_per_second": {"r²SCAN+rVV10": [0.0, -1.4, -3.1], "rev-vdW-DF2": [-4.6, -6.1, -7.0], "optB88-vdW": [-3.9, -5.5, -6.5], "spread": [4.6, 4.7, 3.9]}}, "SiO₂": {"cell": "1.45 nm², 101 atoms before the gas, 1×1 k-points and 540 eV", "whole_molecule": {"held_by": "2 bonds between its Hf and the face's O and 2 hydrogen bonds between its Cl and the face's H", "shortest_distances_Å": {"its Hf to the face's O": 2.32, "its Cl to the face's H": 2.36}, "its_most_stretched_bond": "Hf–Cl, by 6%", "bader_charge_of_the_bound_molecule_e": -0.04, "binding_energy_eV": {"r²SCAN+rVV10": -1.32, "rev-vdW-DF2": -1.03, "optB88-vdW": -1.28, "HSE06-D3(BJ)": -1.36, "ωB97M-V": -1.44, "spread": "0.41 eV (31%)"}, "vibrations": "calculated", "desorption": {"log10_prefactor_per_second_at_250_C": 17.4, "log10_rate_constant_per_second": {"r²SCAN+rVV10": [3.0, 5.7, 7.6], "rev-vdW-DF2": [6.4, 8.5, 9.9], "optB88-vdW": [3.5, 6.2, 8.0], "HSE06-D3(BJ)": [2.5, 5.4, 7.3], "ωB97M-V": [1.6, 4.6, 6.7], "spread": [4.8, 3.9, 3.2]}}}, "fastest_reaction_by_r²SCAN+rVV10_at_250_C": {"equation": "O–H* + HfCl₄ → O–HfCl₃* + HCl", "sort": "exchange of its Cl with the face's O–H", "lengths_at_its_top_Å": {"O–H, parting": 1.39, "H–Cl, forming": 1.43, "Hf–O, forming": 2.1}, "barrier_eV": {"r²SCAN+rVV10": 0.59, "rev-vdW-DF2": 0.57, "optB88-vdW": 0.59, "HSE06-D3(BJ)": 0.63, "ωB97M-V": 0.72, "spread": "0.15 eV (25%)"}, "top_eV": {"r²SCAN+rVV10": -0.73, "rev-vdW-DF2": -0.47, "optB88-vdW": -0.69, "HSE06-D3(BJ)": -0.73, "ωB97M-V": -0.72, "spread": "0.26 eV (36%)"}, "reaction_energy_with_the_by_product_in_the_gas_eV": {"r²SCAN+rVV10": -0.56, "rev-vdW-DF2": -0.43, "optB88-vdW": -0.59, "HSE06-D3(BJ)": -0.66, "ωB97M-V": -0.67, "spread": "0.24 eV (43%)"}, "desorption_barrier_of_the_by_product_eV": {"r²SCAN+rVV10": 0.5, "rev-vdW-DF2": 0.4, "optB88-vdW": 0.49, "HSE06-D3(BJ)": 0.43, "ωB97M-V": 0.49, "spread": "0.10 eV (20%)"}, "vibrations": "calculated", "log10_prefactor_per_second_at_250_C": 12.5}, "log10_rate_of_the_fastest_reaction_per_site_per_second": {"r²SCAN+rVV10": [4.2, 4.1, 4.0], "rev-vdW-DF2": [4.1, 3.7, 3.1], "optB88-vdW": [4.2, 4.1, 4.0], "HSE06-D3(BJ)": [4.2, 4.1, 4.0], "ωB97M-V": [4.1, 4.1, 4.0], "spread": [0.1, 0.4, 0.9]}}}, "inhibitor_on_the_clean_surfaces": {"Cu(111)": {"cell": "0.88 nm², 64 atoms before the gas, 4×4 k-points and 510 eV", "whole_molecule": {"held_by": "1 bond between its C and the face's Cu", "shortest_distances_Å": {"its C to the face's Cu": 2.31}, "bader_charge_of_the_bound_molecule_e": -0.02, "binding_energy_eV": {"r²SCAN+rVV10": -0.95, "rev-vdW-DF2": -0.65, "optB88-vdW": -0.75, "spread": "0.30 eV (32%)"}, "vibrations": "calculated", "desorption": {"log10_prefactor_per_second_at_250_C": 17.5, "log10_rate_constant_per_second": {"r²SCAN+rVV10": [6.8, 8.9, 10.2], "rev-vdW-DF2": [10.4, 11.8, 12.7], "optB88-vdW": [9.2, 10.8, 11.9], "spread": [3.6, 2.9, 2.5]}}}, "fastest_reaction_by_r²SCAN+rVV10_at_250_C": {"equation": "BuCHCH₂ → C₆H₁₁* + H*, by C–H scission", "doubts": ["Some of these results are doubtful; see the notes after them."], "sort": "scission of one of its C–H bonds", "lengths_at_its_top_Å": {"C–H, parting": 1.63}, "bader_charge_of_the_gas's_atoms_at_its_end_e": -0.58, "barrier_eV": {"r²SCAN+rVV10": 0.9, "rev-vdW-DF2": 0.97, "optB88-vdW": 1.08, "spread": "0.18 eV (20%)"}, "top_eV": {"r²SCAN+rVV10": -0.05, "rev-vdW-DF2": 0.32, "optB88-vdW": 0.33, "spread": "0.38 eV"}, "reaction_energy_eV": {"r²SCAN+rVV10": -0.73, "rev-vdW-DF2": -0.26, "optB88-vdW": -0.25, "spread": "0.48 eV (66%)"}, "vibrations": "calculated", "log10_prefactor_per_second_at_250_C": 12.7, "notes_on_the_results": {"doubts": ["By r²SCAN+rVV10 at 250 °C its H could return within a second, so its rate holds only if that H is carried off.", "Its reaction energy is that of a lower form of the product, to which no way was calculated."]}}, "log10_rate_of_the_fastest_reaction_per_site_per_second": {"r²SCAN+rVV10": [2.4, 2.0, 1.8], "rev-vdW-DF2": [-2.0, -1.5, -1.2], "optB88-vdW": [-2.2, -1.7, -1.3], "spread": [4.6, 3.7, 3.1]}}, "SiO₂": {"cell": "1.45 nm², 101 atoms before the gas, 1×1 k-points and 540 eV", "whole_molecule": {"held_by": "no bond or hydrogen bond, going by distances", "shortest_distances_Å": {"its C to the face's H": 2.1}, "bader_charge_of_the_bound_molecule_e": 0.07, "binding_energy_eV": {"r²SCAN+rVV10": -0.8, "rev-vdW-DF2": -0.67, "optB88-vdW": -0.98, "HSE06-D3(BJ)": -0.82, "ωB97M-V": -0.85, "spread": "0.31 eV (39%)"}, "vibrations": "calculated", "desorption": {"log10_prefactor_per_second_at_250_C": 17.4, "log10_rate_constant_per_second": {"r²SCAN+rVV10": [9.2, 10.8, 11.8], "rev-vdW-DF2": [10.7, 12.0, 12.8], "optB88-vdW": [7.1, 9.0, 10.4], "HSE06-D3(BJ)": [8.9, 10.5, 11.6], "ωB97M-V": [8.5, 10.2, 11.4], "spread": [3.6, 3.0, 2.4]}}}, "fastest_reaction_by_r²SCAN+rVV10_at_250_C": {"equation": "O–H* + BuCHCH₂ → O–(BuCHCH₂·H)*", "doubts": ["Some of these results are doubtful; see the notes after them."], "sort": "addition of the face's O–H across its C=C bond", "lengths_at_its_top_Å": {"O–H, parting": 1.75, "H–C, forming": 1.15, "C–O, forming": 2.65}, "bader_charge_of_the_gas's_atoms_at_its_end_e": 0.62, "barrier_eV": {"r²SCAN+rVV10": 1.53, "rev-vdW-DF2": 1.38, "optB88-vdW": 1.48, "HSE06-D3(BJ)": 1.65, "ωB97M-V": 1.81, "spread": "0.43 eV (28%)"}, "top_eV": {"r²SCAN+rVV10": 0.73, "rev-vdW-DF2": 0.7, "optB88-vdW": 0.51, "HSE06-D3(BJ)": 0.83, "ωB97M-V": 0.96, "spread": "0.45 eV (62%)"}, "reaction_energy_eV": {"r²SCAN+rVV10": -1.18, "rev-vdW-DF2": -1.09, "optB88-vdW": -1.33, "HSE06-D3(BJ)": -1.22, "ωB97M-V": -1.2, "spread": "0.24 eV (20%)"}, "vibrations": "calculated", "log10_prefactor_per_second_at_250_C": 12.6, "notes_on_the_results": {"doubts": ["An approximate top stands in for its transition state, so its rate is rough.", "Its saddle is DFT's version of a proposed path's top, and wasn't joined to the reactants and the product, so a higher one may lie on the way.", "Its reaction energy is that of a lower form of the product, to which no way was calculated."]}}, "log10_rate_of_the_fastest_reaction_per_site_per_second": {"r²SCAN+rVV10": [-8.3, -6.6, -5.6], "rev-vdW-DF2": [-8.0, -6.4, -5.8], "optB88-vdW": [-5.7, -4.5, -4.0], "HSE06-D3(BJ)": [-9.5, -7.6, -6.3], "ωB97M-V": [-11.0, -8.9, -7.4], "spread": [5.3, 4.4, 3.4]}}}, "inhibitor_layers": {"Cu(111)": {"form": "a layer of C₆H₁₁ from BuCHCH₂, held by C–Cu bonds (BuCHCH₂ → C₆H₁₁* + ½ H₂)", "molecules_in_the_cell": 4, "molecules_per_nm2": 2.7, "height_Å": 6.0, "bonds_to_the_face": {"C–Cu": {"for_each_molecule": 2.0, "mean_Å": 2.12}}, "share_of_the_face_hidden_from_above": 0.89, "widest_opening_from_above_Å": 2.5, "widest_opening_with_one_missing_Å": 5.1, "energy_of_adding_the_first_eV": {"rev-vdW-DF2": -0.03, "optB88-vdW": -0.07}, "notes_on_the_results": {"doubts": ["At 200 °C, with the inhibitor at 100 Pa and what it gives off at 0.1 Pa, this layer's free energy is about 1.0 eV a cell above that of the clean face, by r²SCAN+rVV10 and a lone molecule's thermal terms. So it would fill only with more of the inhibitor, or less of that gas."]}}, "SiO₂": {"form": "a layer of C₆H₁₃ from BuCHCH₂, held by C–O bonds, in place of some of the face's H (BuCHCH₂ + H* → C₆H₁₃*)", "molecules_in_the_cell": 5, "molecules_per_nm2": 3.4, "height_Å": 5.1, "bonds_to_the_face": {"C–O": {"for_each_molecule": 1.0, "mean_Å": 1.44}}, "share_of_the_face_hidden_from_above": 0.95, "widest_opening_from_above_Å": 1.4, "widest_opening_with_one_missing_Å": 2.1, "face's_protons_left_in_the_cell": {"O–H": 1}, "energy_of_adding_the_first_eV": {"r²SCAN+rVV10": -1.29, "rev-vdW-DF2": -1.2, "optB88-vdW": -1.4, "HSE06-D3(BJ)": -1.37, "ωB97M-V": -1.3, "spread": "0.20 eV (16%)"}, "notes_on_the_results": {"doubts": ["By r²SCAN+rVV10 this form wouldn't be taken up in 100 s at 100 Pa and then stay for a second, between 100 and 300 °C, so the layer may not form."]}}}, "precursor_on_a_full_layer": {"Cu(111)": {"note": "These take the layer as given, though r²SCAN+rVV10 doesn't show it to stay at 350 °C.", "cell": "1.48 nm², with 176 atoms in the slab and its layer, 2×2 k-points and a cutoff of 510 eV", "not_searched": ["No attack on the inhibitor was searched, since none of the usual sorts suits it and this precursor."], "whole_molecule": {"held_by": "no bond or hydrogen bond, going by distances", "shortest_distances_Å": {"its Hf to an inhibitor's H": 3.09}, "height_of_its_Hf_above_the_undisturbed_layer's_highest_heavy_atom_Å": 0.5, "bader_charge_of_the_bound_molecule_e": -0.02, "binding_energy_eV": {"r²SCAN+rVV10": -0.63, "rev-vdW-DF2": -0.52, "optB88-vdW": -0.74, "spread": "0.22 eV (35%)"}, "vibrations": "estimated", "desorption": {"log10_prefactor_per_second_at_250_C": 16.5, "log10_rate_constant_per_second": {"r²SCAN+rVV10": [10.3, 11.5, 12.3], "rev-vdW-DF2": [11.6, 12.6, "at once"], "optB88-vdW": [9.0, 10.4, 11.4], "spread": [2.6, 2.2, null]}}}, "fastest_reaction_by_r²SCAN+rVV10_at_250_C": {"equation": "HfCl₄ → HfCl₃* + Cl*", "doubts": ["Some of these results are doubtful; see the notes after them."], "sort": "scission of its Hf–Cl bond", "lengths_at_its_top_Å": {"Hf–Cl, parting": 3.18}, "barrier_eV": "Its top lies below the bound state that is given.", "top_eV": {"r²SCAN+rVV10": -0.82, "rev-vdW-DF2": -0.39, "optB88-vdW": -0.55, "spread": "0.43 eV (52%)"}, "vibrations": "from the clean face and estimated", "notes_on_the_results": {"doubts": ["By r²SCAN+rVV10 at 250 °C its product mostly falls back, so its rate rests on the assumed further step, and would be higher if that is quicker.", "The search moved inhibitors by up to 4.2 Å across the face, and the energies include that. No barrier to those moves was calculated, so the layer may block more than this shows."]}}, "log10_rate_of_the_fastest_reaction_per_site_per_second": {"r²SCAN+rVV10": [-0.3, -2.5, -4.1], "rev-vdW-DF2": [-5.7, -6.9, -7.7], "optB88-vdW": [-3.9, -5.5, -6.5], "spread": [5.4, 4.4, 3.6]}}, "SiO₂": "It wasn't calculated, since this layer isn't shown to stay at any of these temperatures, by any of the methods."}, "precursor_on_a_layer_with_one_molecule_missing": {"Cu(111)": {"note": "These take the layer as given, though r²SCAN+rVV10 doesn't show it to stay at 350 °C.", "cell": "1.48 nm², with 159 atoms in the slab and its layer, 2×2 k-points and a cutoff of 510 eV", "doubts": ["Some of these results are doubtful; see the notes after them."], "not_searched": ["No further reaction was searched, since in the learned potential the precursor reacts freely with the face itself."], "whole_molecule": {"held_by": "bonding of its Hf to the face's Cu and bonding of its Cl to the face's Cu", "shortest_distances_Å": {"its Hf to the face's Cu": 2.76}, "height_of_its_Hf_above_the_undisturbed_layer's_highest_heavy_atom_Å": -2.7, "bader_charge_of_the_bound_molecule_e": -0.35, "binding_energy_eV": {"r²SCAN+rVV10": -1.59, "rev-vdW-DF2": -1.17, "optB88-vdW": -1.33, "spread": "0.42 eV (26%)"}, "vibrations": "estimated", "desorption": {"log10_prefactor_per_second_at_250_C": 16.8, "log10_rate_constant_per_second": {"r²SCAN+rVV10": [-1.4, 2.1, 4.4], "rev-vdW-DF2": [3.7, 6.2, 7.9], "optB88-vdW": [1.7, 4.6, 6.6], "spread": [5.1, 4.1, 3.5]}}}, "fastest_reaction_by_r²SCAN+rVV10_at_250_C": {"equation": "HfCl₄ → HfCl₃* + Cl*", "doubts": ["Some of these results are doubtful; see the notes after them."], "sort": "scission of its Hf–Cl bond", "lengths_at_its_top_Å": {"Hf–Cl, parting": 3.37}, "barrier_eV": {"r²SCAN+rVV10": 0.16, "rev-vdW-DF2": 0.19, "optB88-vdW": 0.21, "spread": "0.05 eV (31%)"}, "top_eV": {"r²SCAN+rVV10": -1.43, "rev-vdW-DF2": -0.97, "optB88-vdW": -1.12, "spread": "0.46 eV (32%)"}, "reaction_energy_eV": {"r²SCAN+rVV10": -1.45, "rev-vdW-DF2": -0.97, "optB88-vdW": -1.1, "spread": "0.48 eV (33%)"}, "vibrations": "from the clean face and estimated", "log10_prefactor_per_second_at_250_C": 13.1, "notes_on_the_results": {"doubts": ["By r²SCAN+rVV10 at 250 °C its product mostly falls back, so its rate rests on the assumed further step, and would be higher if that is quicker, as when its parts move apart on the metal or one of them desorbs.", "The search moved inhibitors by up to 2.6 Å across the face, and the energies include that. No barrier to those moves was calculated, so the layer may block more than this shows."]}}, "log10_rate_of_the_fastest_reaction_per_site_per_second": {"r²SCAN+rVV10": [-1.4, -0.9, -1.2], "rev-vdW-DF2": [-2.1, -3.6, -4.9], "optB88-vdW": [-2.3, -2.4, -3.8], "spread": [0.9, 2.7, 3.7]}, "notes_on_the_results": {"doubts": ["The search moved inhibitors by up to 2.3 Å across the face, and the energies include that. No barrier to those moves was calculated, so the layer may block more than this shows."]}}, "SiO₂": "It wasn't calculated, since this layer isn't shown to stay at any of these temperatures, by any of the methods."}, "comparison": {"about": "These are calculated steps on ideal slabs, and no forecast of whether or where a film grows, even where the methods agree. A rule that we built on such steps called 22 of 50 published cases of selective deposition rightly (44%), where always saying “no selectivity” gets 25. What follows comes from the same states as the rates above. The precursor's uptake is how often an empty site gains it for at least a second. Where the bound molecule stays that long, every collision is assumed to count, less any that a calculated saddle before that state turns back. Otherwise it's the collisions times the chance of its likeliest reaction that leaves its central atom there. It has a range where a product can fall back or carry that atom off, or where the whole molecule, if it ignored its neighbours, would fill most sites but leaves within a second, as the further step that uses that state up takes a second or no time. Where r²SCAN+rVV10 has a by-product leave within that second, its calculated exit is the further step, and gives no range. By our own criterion the inhibitor stays where a lone molecule takes the layer's form within 100 s at 100 Pa, and then can't return to the gas within a second. A form that loses an H to a metal, or an acidic one to a bare metallic nitride's N or a metal's adsorbed O (whose hop to the metal is assumed), stays instead unless it's over 0.2 eV uphill in free energy, with that H adsorbed or gone as H₂ at 0.1 Pa, and always where we lack the H's energy. The layer is then taken to be complete, unless heat removes one of its molecules, or takes one over the top of a scission on a metal (other than a β hydrogen's), within a second, which may only thin it, and the precursor then has no rate. Nor has it where a form that wouldn't last crosses such a top, or loses one of two fragments other than H, sooner than it returns to the gas. Otherwise, where no form stays the surface is taken to be clean, though a few molecules may still break there, and where only another form does, whose layer wasn't calculated, the precursor has no rate. A layer is full by our own cut-off on what a further molecule gains, and a missing molecule's site is as it was before the inhibitor came. Further bonds, cross-links and reactions of a molecule's leftover ligands are left out, and only a few sorts of loss were searched. A form that has given off a by-product is assumed not to return, though on a hydroxylated oxide it might, by taking a neighbouring OH's proton.", "the_inhibitor's_fate": {"Cu(111)": {"note": "These leave out its decomposition, which has no calculated rate.", "r²SCAN+rVV10": ["stays only if its by-product can't return", "stays only if its by-product can't return", "doesn't stay"], "rev-vdW-DF2": ["doesn't stay", "doesn't stay", "doesn't stay"], "optB88-vdW": ["doesn't stay", "doesn't stay", "doesn't stay"]}, "SiO₂": {"r²SCAN+rVV10": ["reacts too slowly to stay", "reacts too slowly to stay", "reacts too slowly to stay"], "rev-vdW-DF2": ["reacts too slowly to stay", "reacts too slowly to stay", "doesn't stay"], "optB88-vdW": ["reacts too slowly to stay", "reacts too slowly to stay", "doesn't stay"], "HSE06-D3(BJ)": ["reacts too slowly to stay", "reacts too slowly to stay", "reacts too slowly to stay"], "ωB97M-V": ["reacts too slowly to stay", "reacts too slowly to stay", "reacts too slowly to stay"]}}, "log10_of_the_precursor's_uptake_on_Cu(111)_over_that_on_SiO₂": {"without the inhibitor": {"r²SCAN+rVV10": ["-3.0 to 0.0", "-5.5 to 0.0", "-7.1 to 0.0"], "rev-vdW-DF2": ["-8.7 to 0.1", "-9.8 to 0.4", "-10.1 to 0.9"], "optB88-vdW": ["-8.1 to 0.0", "-9.6 to 0.0", "-10.5 to 0.0"], "spread": [5.7, 4.3, 3.4]}}, "at_250_C": {"the inhibitor": "By r²SCAN+rVV10, on Cu(111) the inhibitor stays only if its by-product can't return, and on SiO₂ it reacts too slowly to stay. On Cu(111) the layer's form lasts only if the H that it loses is carried off. On Cu(111) the full layer's free energy is about 1.3 eV a cell above that of the clean face, with its by-product at 0.1 Pa, so it may not fill. On Cu(111) no rate is given for the layer's loss by heat or H₂O. On SiO₂ the inhibitor's own barrier is rough, as its top is no saddle. By rev-vdW-DF2 and optB88-vdW, on Cu(111) it doesn't stay.", "without the inhibitor": "By r²SCAN+rVV10, on Cu(111) the precursor is taken up by reacting (HfCl₄ → HfCl₃* + Cl*), at about 10^-1 s⁻¹, or at about 10^4 s⁻¹ if that product, which can fall back, is used up at once. On SiO₂ the precursor is taken up by reacting (O–H* + HfCl₄ → O–HfCl₃* + HCl), at about 10^4 s⁻¹. Its calculated uptake is left undecided between the two by all 3 methods."}}, "run_times": {"about": "Measured hours of all the calculations that this pair draws on, most of which other records share. A card is a GPU.", "programs": ["dft", "dft", "PET-MAD-S 1.6.0", "simple-dftd3 1.7"], "r²SCAN+rVV10": {"core_hours": 657.9}, "rev-vdW-DF2": {"core_hours": 107.41}, "optB88-vdW": {"core_hours": 98.01}, "HSE06-D3(BJ)": {"core_hours": 25.14, "card_hours": 0.03}, "ωB97M-V": {"core_hours": 58.33, "card_hours": 0.07}, "searches, and other runs": {"core_hours": 268.07, "card_hours": 0.18}}}